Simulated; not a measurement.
{"formula": "Sr4CuIn3", "space_group": "Pmm2", "property": "plasma frequency and Fermi velocity", "method": {"name": "r²SCAN", "program": "The DFT code and BoltzTraP2 26.3.1", "known_error": "In our tests on 28 metals, its plasma frequencies missed the measured ones by 13% in the median and were mostly too high, most of all in the magnets Fe and FeSn, at 1.7 and 2.6 times the measured."}, "notes": ["BoltzTraP2 interpolated the bands from 2310 irreducible k-points. The sums over the Fermi surface are at 300 K, without spin–orbit coupling. The plasma frequency is Drude's, unscreened. All electrons are taken to have one mean free path λ, which isn't calculated. Correlations that make electrons heavier are left out."], "values": {"plasma_frequency_eV": 2.96, "rms_fermi_velocity_1e5_m_per_s": 4.5, "resistivity_times_mean_free_path_1e-16_ohm_m2": 27.9, "lowest_plasma_frequency_eV": 1.16, "highest_plasma_frequency_eV": 4.29, "resistivity_times_mean_free_path_along_best_axis_1e-16_ohm_m2": 14.5, "resistivity_times_mean_free_path_along_worst_axis_1e-16_ohm_m2": 146}, "structure": {"cell": {"a": 4.58, "b": 4.868, "c": 12.357}, "sites": [["Sr", "1a", 0, 0, 0], ["Sr", "1b", 0, 0.5, 0.2953], ["Sr", "1c", 0.5, 0, 0.5118], ["Sr", "1d", 0.5, 0.5, 0.788], ["Cu", "1a", 0, 0, 0.6892], ["In", "1b", 0, 0.5, 0.5938], ["In", "1c", 0.5, 0, 0.2208], ["In", "1d", 0.5, 0.5, 0.0727]], "relaxed_in": "r²SCAN", "starting_structure": "a calculated one from the Alexandria database"}, "ground_state": {"method": "r²SCAN", "program": "dft", "energy_above_hull_meV_per_atom": 53, "magnetic_order": "none"}, "notes_on_the_results": {"notes": ["The plasma frequency is 4.29 eV along a, 2.55 along b and 1.16 along c, with a root mean square of 2.96. On their own k-mesh, these sums have 0.57 states per eV and atom at the Fermi level.", "The resistivity times λ is 14.5 × 10⁻¹⁶ Ω m² along a, 31.6 along b and 146 along c, with a harmonic mean of 27.9."]}, "run_times": {"this_property": ["r²SCAN single point with band energies (8 atoms, 168 k-points, bands at 64 k-points): 37 s on 4 vCPUs (AMD EPYC).", "r²SCAN single point with band energies, 9 runs (8 atoms, 168 k-points): from 15 s (bands at 150 k-points) to 41 s (bands at 1,155 k-points) on 16 vCPUs (AMD EPYC), summing to 4.1 min.", "BoltzTraP2, band interpolation and Boltzmann transport, 5 runs (8 atoms, 7 bands): from 5 s (64 irreducible k-points) to 43 s (2,310 irreducible k-points) on 4 vCPUs (AMD EPYC), summing to 70 s.", "Together these used 73 vCPU-minutes."]}}